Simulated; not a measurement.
{"formula": "KLaTiO4", "space_group": "P4/nmm", "property": "orbital make-up of the electronic states", "method": {"name": "r²SCAN, with Löwdin's projections of the states", "program": "our DFT code", "known_error": "In our tests on 61 crystals, our DFT code and VASP agreed within 0.05 eV on a centre and 1 point on a share nine times in ten, but another choice of orbitals often changes a share by 10 to 60% of itself, and typically moves a centre by 0.1 eV, or by 0.3 for an early metal's d and 0.7 for a metal's p."}, "notes": ["Our DFT code projects the states on free atoms' orbitals, made orthogonal by Löwdin's method, and our own script averages over energy, so counts and shares are approximate.", "A shell's centre is the mean energy of the middle 80% of its filled states, over all its element's atoms, and its marks are the means around their 10% and 90% points. Its count includes its share of the bonds, so a formally empty shell has one too.", "What a shell has below the lowest energy that is counted, as in the 2s bands of N, O and F, is left out, so its count can be short.", "Energies are from the valence-band top, and states are counted down to −12 eV, or −17 for K 3p. A shell may have gaps between its marks, so its centre is a mean and needn't be a level. Weight in a distant band can pull a mark far out, and the centre too.", "The shares of the highest filled and the lowest empty state are means over any states that are degenerate with them. Those within 0.3 eV can differ, since a flatter band nearby can outweigh that state.", "The rest of the states lies in shells that aren't named, such as most elements' outer s, or in no orbital, as between the atoms. Most metals' empty p shells aren't projected on, so their neighbours' counts and shares take in part of that weight.", "The d shell of La is wide enough to take in part of the neighbours' states, so its weight in the filled states can be too high.", "The f shell of La is empty in the free atom, so its count is mixed in from other states, and its weight in the filled states depends much on the projection.", "The remaining notes are on the crystal's structure and ground state.", "The gap in r²SCAN is typically 20 to 30% too narrow, by our tests."], "structure": {"origin_choice": 2, "cell": {"a": 3.834, "c": 13.51}, "sites": [["K", "2c", 0.25, 0.25, 0.0928], ["La", "2c", 0.25, 0.25, 0.3947], ["Ti", "2c", 0.25, 0.25, 0.7592], ["O", "2c", 0.25, 0.25, 0.5688], ["O", "2c", 0.25, 0.25, 0.888], ["O", "4f", 0.75, 0.25, 0.2718]], "relaxed_in": "r²SCAN", "starting_structure": "a measured one from the Crystallography Open Database"}, "values": {"filled_shells": {"K 3p": {"electrons_per_atom": 6.0, "centre_eV": -11.8, "lower_mark_eV": -12.0, "upper_mark_eV": -11.7}, "La 5d": {"electrons_per_atom": 1.2, "centre_eV": -1.99, "lower_mark_eV": -3.5, "upper_mark_eV": -0.7}, "La 4f": {"electrons_per_atom": 0.2, "centre_eV": -1.14, "lower_mark_eV": -3.0, "upper_mark_eV": -0.3}, "Ti 3d": {"electrons_per_atom": 2.0, "centre_eV": -2.81, "lower_mark_eV": -3.8, "upper_mark_eV": -1.4}, "O 2p": {"electrons_per_atom": 4.9, "centre_eV": -1.77, "lower_mark_eV": -3.5, "upper_mark_eV": -0.4}}, "shares_within_0.3_eV_of_the_valence_band_top_percent": {"O 2p": 91, "La 5d": 2, "La 4f": 2, "Ti 3d": 1, "the rest": 4}, "shares_within_0.3_eV_of_the_conduction_band_bottom_percent": {"Ti 3d": 93, "O 2p": 3, "La 5d": 2, "La 4f": 1}, "shares_of_the_highest_filled_state_percent": {"O 2p": 90, "La 5d": 3, "Ti 3d": 1, "La 4f": 1, "the rest": 5}, "shares_of_the_lowest_empty_state_percent": {"Ti 3d": 96, "La 5d": 2, "La 4f": 1}}, "ground_state": {"method": "r²SCAN", "program": "our DFT code", "energy_above_hull_meV_per_atom": 0, "magnetic_order": "none"}, "notes_on_the_results": {"notes": ["The highest energy at which K 3p holds most of the states is −11.62 eV, and the next band begins 7.15 eV above that."]}, "run_times": {"this_property": ["Our DFT code, r²SCAN single point with density of states (14 atoms, 147 k-points, 900-point k-mesh for the density of states): 18 s on 16 vCPUs (AMD EPYC)."]}}